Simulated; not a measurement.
{"fragment": "CHCCCHCHC", "formula": "C6H3", "face": "NiSi(111)", "about": "Part of a network of reactions for the thermal atomic layer deposition of NiSi on itself. The slab was cut from the crystal at rev-vdW-DF2's lattice (a = 5.156, b = 3.364, c = 5.600 Å), and is 8.2 Å thick, with its lowest 57% of atoms held and Ni and Si outermost. In rev-vdW-DF2 it had the lowest surface energy, by only 1 to 3%, of 39 endings of 9 low-index faces that aren't polar, each in its smallest cell, at chemical potentials midway between those of the film's equilibria with its two neighbouring solids. In rev-vdW-DF2's tests of this slab with Cl, CO and an adatom, a finer k-mesh than the energies' moved an energy of adsorption by up to 0.01 eV (0.8%), a wider cell (where the site was the same) by 0.009 eV (0.7%), and more held layers by 0.03 eV (2.3%), where the percentages are of those energies' mean size.", "method": "Plane-wave PAW DFT. rev-vdW-DF2 made the structures and vibrations, from starts that learned potentials proposed, and r²SCAN+rVV10, optB88-vdW and RPBE are single points on those structures. optB88-vdW is close kin to rev-vdW-DF2, so their agreement shows little, and RPBE has no dispersion, so it binds large fragments too weakly. A star marks what is adsorbed. Each fragment is alone in its cell on a clean face, where a film that grows is crowded and rough. Energies are electronic, with no zero-point energy unless they say so. The slab is Ni42Si48, with its lowest 51 atoms held, in a cell of 1.16 nm² by 25 Å, with a dipole correction. Its k-mesh is 2×2 shifted for structures and 3×3 shifted for energies, which are extrapolated from a Gaussian smearing of 0.2 eV. Each energy had a search for lower electronic states. rev-vdW-DF2's also tested for a magnet, and the other methods have spin only where it found one. Free molecules and solids were relaxed in rev-vdW-DF2 too, in cells and meshes of their own, and each method has one cutoff for them and the slab. Atoms count as bonded within 1.22 times the sum of their covalent radii plus 0.1 Å, and hollows of different stacking aren't told apart. Wavenumbers are with the slab held still, so by the reduced mass the stretch of a bond to one of its atoms is too low, by up to about half where that atom is much the lighter.", "search": "The learned potential PET-MAD relaxed 112 starts, which were made by docking it at random sites. It then tried 96 changes to the lowest. Another learned potential relaxed 144 more starts. DFT relaxed 4 of the proposed structures.", "known_errors": ["Against 9 binding energies of H, O and small molecules on Ru, Rh and Ir, derived from measurements, the mean absolute error was 0.33 eV (29% of the mean size) in rev-vdW-DF2, 0.49 (43%) in r²SCAN+rVV10, 0.33 (29%) in optB88-vdW and 0.29 (25%) in RPBE. In rev-vdW-DF2, all of them were too strong. RPBE's error is mostly that of NH₃ and two alkanes, which it binds too weakly or not at all. In rev-vdW-DF2, 7 differences between them of over 0.2 eV (0.61 on average) were 25% off, and 100% had the right sign. So rev-vdW-DF2 missed our pass mark (0.2 eV and 25%, with differences under 50% off and 85% right in sign). Trends between faces are barely tested. No measured case had a halogen, a precursor or a large ligand, or was on Mo or a compound.", "A random 75 early fragments were searched again, about three times as hard and from another seed. In rev-vdW-DF2 that found a state over 0.1 eV lower (3% of a mean formation energy) in 6 of them, by at most 0.8 eV. The larger ones among them had had about 50 to 65 starts on PET-MAD, where later ones have 112."], "first_starts_that_became_something_else_on_PET-MAD": {"CHCCHCCCH*": 3, "cyclo[C(CH)CCHCHC]*": 2, "cyclo[CCCHCCHCH]*": 2, "cyclo[CCH(CCCH)CH]*": 1, "others": 2}, "formation_energy_eV": {"reaction": "6 CH4(g) → CHCCCHCHC* + 10.5 H2(g)", "rev-vdW-DF2": 7.78, "r²SCAN+rVV10": 8.47, "optB88-vdW": 7.86, "RPBE": 9.73, "range": "1.95 eV, 23% of their mean size (0.69 eV without RPBE)", "signs": "agree"}, "in_rev-vdW-DF2": {"bonded": "C to 1 Ni and 2 Si; C to 1 Si (×2); C to 1 Ni; C to 1 Ni and 1 Si; C to 2 Si", "bonds_to_the_slab_Å": {"C1–Si(s)": [1.87, 1.89], "C1–Ni(s)": [2.16], "C2–Si(s)": [2.0], "C4–Si(s)": [2.33], "C6–Ni(s)": [1.96], "C7–Si(s)": [1.93], "C7–Ni(s)": [2.07], "C8–Si(s)": [1.93, 1.97]}, "own_bonds_Å": {"C1–C2": 1.5, "C2–H3": 1.09, "C2–C4": 1.5, "C4–H5": 1.1, "C4–C6": 1.35, "C6–C7": 1.39, "C7–C8": 1.49, "C8–H9": 1.1}, "bader_charge_e": -3.93, "bader_charges_e": {"C1": -1.47, "C2": -0.47, "H3": 0.05, "C4": -0.03, "H5": 0.07, "C6": -0.33, "C7": -0.65, "C8": -1.17, "H9": 0.06}, "work_function_eV": {"clean": 4.92, "with_it": 4.42}, "d_band_centre_of_the_bonded_atoms_when_clean_eV": -2.04, "largest_move_of_a_slab_atom_Å": 0.41, "poses_and_their_eV_above_it_on_the_structures_mesh": [["C to 1 Ni and 2 Si; C to 1 Si (×2); C to 1 Ni; C to 1 Ni and 1 Si; C to 2 Si", 0.0], ["C to 1 Ni and 2 Si; C to 2 Si; C to 1 Ni and 1 Si (×2)", 0.06], ["C to 1 Ni and 2 Si; C to 1 Si; C to 1 Ni; C to 1 Ni and 1 Si (×2); C to 2 Si", 0.15], ["C to 1 Ni and 3 Si; C to 1 Si (×2)", 0.43]], "structure_Å": "C1 0.00 0.00 0.45; C2 0.29 -1.07 1.46; H3 -0.54 -1.34 2.12; C4 1.65 -1.32 2.04; H5 1.68 -1.83 3.01; C6 2.76 -1.24 1.27; C7 3.97 -1.78 0.83; C8 5.33 -1.20 0.90; H9 5.71 -0.92 1.89; Ni(s) 0.41 -0.71 -1.54; Si(s) -1.65 0.21 -0.44; Si(s) 1.41 0.99 -0.27; Si(s) 0.94 -2.31 0.05; Ni(s) 2.87 -0.82 -0.63; Si(s) 3.70 -3.26 -0.38; Si(s) 5.09 0.31 -0.34; Si(s) 6.64 -2.07 -0.22"}, "run_times": ["a search for a fragment's poses with the learned potential PET-MAD (99 atoms): 871 s on 16 vCPUs (AMD EPYC).", "relaxations with a learned potential, and not DFT (99 atoms): 40 s on one shared H100.", "rev-vdW-DF2 relaxation of a slab, 5 runs (90 to 99 atoms): 40 to 212 s each on 16 vCPUs (AMD EPYC).", "rev-vdW-DF2 single point on a slab, with a search for lower electronic states, 4 runs (90 to 99 atoms): 27 to 430 s each on 16 vCPUs (AMD EPYC).", "r²SCAN+rVV10 single point on a slab, with a search for lower electronic states, 2 runs (90 to 99 atoms): 126 to 261 s each on 16 vCPUs (AMD EPYC).", "optB88-vdW single point on a slab, with a search for lower electronic states, 2 runs (90 to 99 atoms): 44 to 89 s each on 16 vCPUs (AMD EPYC).", "RPBE single point on a slab, with a search for lower electronic states, 2 runs (90 to 99 atoms): 29 to 79 s each on 16 vCPUs (AMD EPYC).", "rev-vdW-DF2 force constants of an adsorbate by finite differences in the DFT code, 2 runs (99 atoms): 598 to 619 s each on 16 vCPUs (AMD EPYC)."]}